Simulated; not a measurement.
{"formula": "Mn3Al9Si", "space_group": "P6_3/mmc", "property": "phonon spectrum", "method": {"name": "harmonic phonons by finite displacements in r²SCAN", "program": "The DFT code for the forces and phonopy 4.13 for the interpolation, with our own scripts for the force constants and sums", "known_error": "In our tests on crystals that r²SCAN makes magnetic metals, the highest optical frequency at Γ, without any longitudinal shift, was typically 4% from the measured one and at worst 19% (12 crystals), but it gave a stable ferromagnet (hcp Co) a large imaginary mode in two programs."}, "notes": ["The force constants are from frozen waves at 4 distinct wavevectors, on a superlattice that is at least 14 Å across.", "The electrons are smeared by 0.15 eV, which weakens any anomaly that comes from the Fermi surface.", "The sums over the modes are given whether or not the crystal survives to each temperature, and leave out anharmonicity, thermal expansion, the electrons' part and the spins' part.", "The k-points can move a metal's low modes far: in our tests a denser mesh raised one by half in one metal, and made a large imaginary one real in another.", "An instability that the Fermi surface causes between the calculated wavevectors could be missed, as could a weak one to a uniform strain.", "The Debye temperature is that of a Debye spectrum with the same mean frequency, and can lie far from the usual one, which rests on the sound waves.", "The dispersion's lines are in the reciprocal axes of the conventional cell, and run from Γ up to the wave that doubles the primitive cell. A point with * is interpolated, which is least sure for the lowest branches, and can make a real mode imaginary.", "The remaining notes are on the crystal's structure and ground state.", "r²SCAN can give a metal moments that are too large, or that the real one lacks, and can choose the wrong order."], "structure": {"cell": {"a": 7.467, "c": 7.682}, "sites": [["Mn", "6h", 0.1166, 0.2332, 0.25], ["Al", "6h", 0.4573, 0.9146, 0.25], ["Al", "12k", 0.2025, 0.405, 0.5619], ["Si", "2a", 0, 0, 0]], "relaxed_in": "r²SCAN", "starting_structure": "a calculated one from the Materials Project"}, "values": {"has_imaginary_modes": false, "highest_frequency_cm-1": 429, "optical_frequencies_at_gamma_cm-1": [152, 152, 164, 164, 165, 165, 188, 188, 188, 195, 197, 197, 197, 198, 202, 202, 206, 206, 210, 210, 221, 221, 230, 230, 230, 230, 233, 233, 242, 245, 245, 249, 251, 251, 254, 254, 254, 255, 257, 257, 259, 260, 272, 272, 273, 273, 281, 291, 293, 293, 295, 305, 305, 306, 306, 308, 310, 310, 315, 316, 323, 323, 337, 337, 344, 349, 349, 388, 396, 401, 412, 412, 412, 416, 416], "frequencies_at_zone_boundary_cm-1": {"A": [93, 93, 93, 93, 149, 149, 168, 168, 168, 168, 192, 192, 200, 200, 200, 200, 205, 205, 207, 207, 210, 210, 210, 210, 217, 217, 217, 217, 229, 229, 229, 229, 236, 236, 247, 247, 247, 247, 258, 258, 259, 259, 259, 259, 267, 267, 267, 267, 288, 288, 295, 295, 296, 296, 304, 304, 304, 304, 306, 306, 316, 316, 316, 316, 333, 333, 338, 338, 338, 338, 393, 393, 414, 414, 414, 414, 416, 416], "M": [97, 100, 123, 124, 155, 160, 162, 164, 164, 174, 180, 182, 184, 185, 192, 192, 198, 198, 209, 210, 216, 219, 219, 220, 220, 221, 222, 225, 227, 231, 233, 236, 237, 239, 241, 244, 249, 252, 255, 256, 260, 261, 263, 263, 264, 266, 268, 273, 273, 276, 283, 286, 287, 287, 293, 295, 299, 300, 302, 311, 312, 317, 321, 323, 336, 338, 338, 343, 349, 357, 391, 393, 394, 401, 411, 415, 417, 429], "L": [124, 124, 130, 130, 147, 147, 149, 149, 175, 175, 184, 184, 189, 189, 197, 197, 202, 202, 210, 210, 212, 212, 218, 218, 221, 221, 226, 226, 230, 230, 235, 235, 237, 237, 248, 248, 249, 249, 252, 252, 253, 253, 254, 254, 263, 263, 265, 265, 270, 270, 280, 280, 283, 283, 294, 294, 300, 300, 310, 310, 319, 319, 323, 323, 339, 339, 340, 340, 349, 349, 394, 394, 405, 405, 413, 413, 423, 423]}, "dispersion_cm-1": {"(ζ, 0, 0)": {"ζ = 0": [0, 0, 0, 152, 152, 164, 164, 165, 165, 187, 187, 188, 195, 197, 197, 197, 198, 202, 202, 206, 206, 210, 210, 221, 221, 230, 230, 230, 230, 233, 233, 242, 245, 245, 249, 251, 251, 254, 254, 255, 255, 257, 257, 259, 260, 272, 272, 273, 273, 281, 291, 293, 293, 295, 305, 305, 306, 306, 308, 310, 310, 315, 316, 323, 323, 337, 337, 344, 349, 349, 388, 396, 401, 412, 412, 412, 416, 416], "ζ = 1/4*": [56, 58, 96, 152, 154, 159, 164, 164, 166, 168, 174, 179, 185, 186, 198, 202, 204, 204, 209, 210, 214, 216, 219, 219, 221, 222, 223, 226, 231, 231, 232, 237, 242, 244, 246, 247, 249, 249, 252, 253, 256, 258, 262, 262, 265, 272, 272, 277, 277, 277, 282, 287, 293, 294, 297, 300, 302, 302, 306, 306, 308, 314, 322, 323, 330, 337, 341, 342, 349, 355, 390, 395, 399, 401, 412, 413, 417, 425], "ζ = 1/2": [97, 100, 123, 124, 155, 160, 162, 164, 164, 174, 180, 182, 184, 185, 192, 192, 198, 198, 209, 210, 216, 219, 219, 220, 220, 221, 222, 225, 227, 231, 233, 236, 237, 239, 241, 244, 249, 252, 255, 256, 260, 261, 263, 263, 264, 266, 268, 273, 273, 276, 283, 286, 287, 287, 293, 295, 299, 300, 302, 311, 312, 317, 321, 323, 336, 338, 338, 343, 349, 357, 391, 393, 394, 401, 411, 415, 417, 429]}, "(ζ, ζ, 0)": {"ζ = 0": [0, 0, 0, 152, 152, 164, 164, 165, 165, 187, 187, 188, 195, 197, 197, 197, 198, 202, 202, 206, 206, 210, 210, 221, 221, 230, 230, 230, 230, 233, 233, 242, 245, 245, 249, 251, 251, 254, 254, 255, 255, 257, 257, 259, 260, 272, 272, 273, 273, 281, 291, 293, 293, 295, 305, 305, 306, 306, 308, 310, 310, 315, 316, 323, 323, 337, 337, 344, 349, 349, 388, 396, 401, 412, 412, 412, 416, 416], "ζ = 1/3*": [111, 121, 123, 123, 132, 132, 164, 164, 173, 178, 184, 187, 187, 196, 196, 199, 199, 207, 207, 210, 212, 217, 217, 218, 218, 220, 221, 223, 227, 227, 227, 227, 237, 237, 245, 245, 250, 250, 252, 252, 261, 261, 266, 266, 266, 269, 269, 271, 278, 278, 278, 280, 280, 287, 287, 291, 291, 302, 310, 310, 314, 314, 324, 330, 338, 338, 340, 340, 353, 353, 387, 394, 394, 401, 414, 414, 416, 428], "ζ = 1/2": [97, 100, 123, 124, 155, 160, 162, 164, 164, 174, 180, 182, 184, 185, 192, 192, 198, 198, 209, 210, 216, 219, 219, 220, 220, 221, 222, 225, 227, 231, 233, 236, 237, 239, 241, 244, 249, 252, 255, 256, 260, 261, 263, 263, 264, 266, 268, 273, 273, 276, 283, 286, 287, 287, 293, 295, 299, 300, 302, 311, 312, 317, 321, 323, 336, 338, 338, 343, 349, 357, 391, 393, 394, 401, 411, 415, 417, 429]}, "(0, 0, ζ)": {"ζ = 0": [0, 0, 0, 152, 152, 164, 164, 165, 165, 187, 187, 188, 195, 197, 197, 197, 198, 202, 202, 206, 206, 210, 210, 221, 221, 230, 230, 230, 230, 233, 233, 242, 245, 245, 249, 251, 251, 254, 254, 255, 255, 257, 257, 259, 260, 272, 272, 273, 273, 281, 291, 293, 293, 295, 305, 305, 306, 306, 308, 310, 310, 315, 316, 323, 323, 337, 337, 344, 349, 349, 388, 396, 401, 412, 412, 412, 416, 416], "ζ = 1/4*": [49, 49, 80, 130, 130, 166, 166, 170, 170, 193, 193, 194, 195, 196, 196, 198, 198, 205, 205, 205, 206, 208, 208, 218, 218, 221, 225, 225, 232, 232, 233, 233, 239, 240, 240, 246, 247, 247, 256, 259, 259, 259, 262, 262, 267, 267, 268, 268, 277, 287, 292, 295, 299, 299, 302, 302, 304, 305, 305, 311, 311, 311, 321, 321, 322, 336, 336, 341, 345, 345, 389, 395, 408, 412, 412, 416, 416, 416], "ζ = 1/2": [93, 93, 93, 93, 149, 149, 168, 168, 168, 168, 192, 192, 200, 200, 200, 200, 205, 205, 207, 207, 210, 210, 210, 210, 217, 217, 217, 217, 229, 229, 229, 229, 236, 236, 247, 247, 247, 247, 258, 258, 259, 259, 259, 259, 267, 267, 267, 267, 288, 288, 295, 295, 296, 296, 304, 304, 304, 304, 306, 306, 316, 316, 316, 316, 333, 333, 338, 338, 338, 338, 393, 393, 414, 414, 414, 414, 416, 416]}}, "density_of_states": {"bin_width_cm-1": 25, "percent_of_modes": [0, 0, 0, 1, 2, 3, 7, 7, 15, 13, 15, 10, 9, 7, 1, 3, 6, 1]}, "mean_frequency_cm-1": 259, "mean_frequency_by_element_cm-1": {"Mn": 240, "Al": 259, "Si": 313}, "debye_temperature_of_the_mean_frequency_K": 497, "widest_gap_cm-1": 30, "branch_groups": [{"branches": 70, "range_cm-1": [0, 357], "kinetic_energy_percent": {"Al": 70, "Mn": 24}}, {"branches": 8, "range_cm-1": [387, 429], "kinetic_energy_percent": {"Al": 65, "Si": 20, "Mn": 15}}], "zero_point_energy_meV_per_atom": 48.2, "vibrational_free_energy_meV_per_atom": {"50 K": 48, "100 K": 47, "200 K": 37, "298 K": 19, "600 K": -79, "1000 K": -266}, "vibrational_entropy_J_per_K_mol_atoms": {"50 K": 0.6, "100 K": 4.2, "200 K": 14.1, "298 K": 22.3, "600 K": 38.5, "1000 K": 50.9}, "isochoric_heat_capacity_J_per_K_mol_atoms": {"50 K": 1.9, "100 K": 9.5, "200 K": 18.7, "298 K": 21.8, "600 K": 24.1, "1000 K": 24.6}, "isochoric_specific_heat_at_298_K_J_per_g_K": 0.65, "mean_on_site_force_constant_N_per_m": {"Mn": 202, "Al": 116, "Si": 174}, "rms_displacement_along_one_axis_at_298_K_Å": {"Mn": 0.061, "Al": 0.078, "Si": 0.069}, "rms_displacement_along_one_axis_at_0_K_Å": {"Mn": 0.038, "Al": 0.052, "Si": 0.047}, "rms_displacement_by_axis_at_298_K_Å": {"Mn": {"c": 0.059, "perpendicular to c": 0.061}, "Al": {"c": 0.082, "perpendicular to c": 0.076}, "Si": {"c": 0.06, "perpendicular to c": 0.072}}}, "ground_state": {"method": "r²SCAN", "program": "dft", "energy_above_hull_meV_per_atom": 0, "magnetic_order": "ferromagnetic"}, "notes_on_the_results": {"notes": ["The zone's boundary is listed only where a wave doubles the cell. The softest mode there has 55% of its kinetic energy on Al and 38% on Mn, and moves the atoms mostly perpendicular to c.", "The forces are those of its calculated ferromagnetic order at 0 K."]}, "run_times": {"this_property": ["r²SCAN single point, 40 runs (spin-polarised): from 18 s (26 atoms, 6×6×6 k-mesh) to 20 min (52 atoms, 108 k-points) on 16 vCPUs, summing to 6.8 h.", "phonopy, phonon spectrum and thermal properties from given force constants (26 atoms): 2 s on 4 vCPUs (AMD EPYC).", "phonopy, phonon density of states from given force constants (26 atoms): 2 s on 4 vCPUs (AMD EPYC).", "phonopy, phonon dispersion from given force constants (26 atoms): 1 s on 4 vCPUs (AMD EPYC).", "Together these used 109 vCPU-hours."]}}